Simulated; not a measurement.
{"formula": "Au2ZrAl", "space_group": "Fm-3m", "property": "surface energy and work function", "of": {"face": "(1 1 1)", "termination": "half a plane of Al, with Au at 0.95 Å beneath it as cut"}, "method": {"name": "r²SCAN on a slab", "program": "dft", "known_error": "In our r²SCAN tests, work functions were 0.2 eV too low on average and up to 0.7 (37 faces of 16 crystals), and five elements' mean surface energies within 21% of measurement; compounds' are untested."}, "notes": ["The surface stress is rough: in our test on one face of a metal, it went from 0.8 to 1.9 N/m with the mesh and the thickness.", "The cut leaves half of one plane on each side, and a face that ends in a whole plane can have very different values.", "The cut breaks 21.1 Au–Al (2.86 Å), 15.9 Au–Au (3.31 Å), 15.9 Zr–Al (3.31 Å) and 10.6 Au–Zr (2.86 Å) bonds per nm², for the two new faces together.", "The slab is bare and stoichiometric. A learned potential (PET-OMat) chose its cut and starting positions, from which r²SCAN relaxed it, with its middle held. A reconstruction may have been missed, and no other thickness was tried.", "The values leave out spin–orbit coupling."], "values": {"surface_energy_J_per_m2": 1.3, "work_function_eV": 4.57, "tensile_surface_stress_averaged_over_directions_N_per_m": 1.8, "outer_atoms_move_out_from_slab_middle_A": {"Al": -0.37}}, "structure": {"cell": {"a": 6.61}, "sites": [["Au", "8c", 0.25, 0.25, 0.25], ["Zr", "4a", 0, 0, 0], ["Al", "4b", 0.5, 0.5, 0.5]], "relaxed_in": "r²SCAN", "starting_structure": "a calculated one from the Materials Cloud three-dimensional crystals database, as copied in the data set Massive Atomic Diversity", "slab": {"atoms": 32, "thickness_A": 15.3, "surface_cell": {"a": 4.67, "b": 8.1, "gamma": 90.0}}}, "ground_state": {"method": "r²SCAN", "program": "dft", "energy_above_hull_meV_per_atom": 39, "magnetic_order": "none"}, "notes_on_the_results": {"notes": ["Another cut of this face gives 1.25 J/m², as the mean of its two sides.", "Another cut of this face gives 1.31 J/m², as the mean of its two sides."]}, "run_times": {"this_property": ["The learned potential PET-OMat, first guess at the structure, which DFT may not use (4 atoms): 12 s on 4 vCPUs (Intel Xeon).", "The learned potential PET-OMat, screening and relaxations of candidate slabs, 3 runs (at most 112 atoms): from 31 s (1 face) to 2.3 min (8 faces) on 16 vCPUs (AMD EPYC), summing to 3.6 min.", "r²SCAN relaxation in a fixed cell (28 atoms, 48 k-points, cell with vacuum, 7 steps): 3.0 min on 4 vCPUs (Intel Xeon 6975P-C).", "r²SCAN relaxation in a fixed cell, 5 runs (cell with vacuum): from 20 s (16 atoms, 64 k-points, 5 steps) to 2.0 min (32 atoms, 40 k-points, 6 steps) on 16 vCPUs (Intel Xeon), summing to 4.9 min.", "r²SCAN single point, 3 runs: from 18 s (4 atoms, 2,880 k-points) to 2.2 min (28 atoms, 108 k-points, cell with vacuum) on 4 vCPUs, summing to 3.5 min.", "r²SCAN single point, 6 runs: from 14 s (16 atoms, 144 k-points, cell with vacuum) to 57 s (32 atoms, 84 k-points, cell with vacuum) on 16 vCPUs, summing to 3.4 min.", "r²SCAN single point (4 atoms, 2,448 k-points): 46 s on 4 vCPUs (AMD EPYC 7R43).", "Together these used 3.7 vCPU-hours.", "These runs were for 6 cuts of its faces together."]}}